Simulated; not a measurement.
{"formula": "C14H9ClN2", "space_group": "P2_1", "property": "spin–orbit splittings at the band edges", "method": {"name": "r²SCAN with spin–orbit coupling", "program": "dft", "known_error": "In our tests on 11 semiconductors with no atom heavier than tellurium, r²SCAN's split-off energies were typically 5% under the measured ones (in Carrier and Wei, arXiv:cond-mat/0403409), while its gaps are usually too narrow, and its spin splittings have had only one test against measurement (Sakano et al., arXiv:1205.3005)."}, "notes": ["The bands, and so the gap, were made self-consistent with spin–orbit coupling, with no atom moved.", "Coordinates of k are in the reciprocal axes of the conventional cell.", "The remaining notes are on the crystal's structure and ground state.", "In a crystal of molecules, the gap in r²SCAN+rVV10 was typically 35 to 45% narrower than by G₀W₀ in our tests."], "values": {"r²SCAN_gap_without_the_coupling_eV": 2.61, "r²SCAN_gap_with_the_coupling_eV": 2.61, "valence_top_at": "near k = (0.23, 0.35, −0.44)", "conduction_bottom_at": "near k = (0.13, 0, 0.12)", "valence_spin_splitting_meV": 0, "conduction_spin_splitting_meV": 0, "conduction_spin_splitting_coefficient_α_eV_Å": "under 0.05"}, "structure": {"cell": {"a": 9.313, "b": 4.698, "c": 12.283, "beta": 103.81}, "sites": [["C", "2a", 0.0224, 0, 0.3782], ["C", "2a", 0.0524, 0.7354, 0.8255], ["C", "2a", 0.0938, 0.9171, 0.2923], ["C", "2a", 0.0964, 0.8672, 0.9314], ["C", "2a", 0.1224, 0.8171, 0.7393], ["C", "2a", 0.205, 0.0705, 0.951], ["C", "2a", 0.2115, 0.6997, 0.312], ["C", "2a", 0.2333, 0.0277, 0.7599], ["C", "2a", 0.2551, 0.553, 0.4139], ["C", "2a", 0.273, 0.1487, 0.8646], ["C", "2a", 0.2831, 0.6371, 0.2267], ["C", "2a", 0.3663, 0.3489, 0.4291], ["C", "2a", 0.3936, 0.4335, 0.2422], ["C", "2a", 0.4359, 0.2879, 0.3436], ["H", "2a", 0.0429, 0.8081, 0.9974], ["H", "2a", 0.0541, 0.9047, 0.4612], ["H", "2a", 0.2032, 0.596, 0.4824], ["H", "2a", 0.2376, 0.1736, 0.0321], ["H", "2a", 0.2512, 0.7514, 0.1482], ["H", "2a", 0.2855, 0.0882, 0.6934], ["H", "2a", 0.3988, 0.2352, 0.508], ["H", "2a", 0.4481, 0.3898, 0.1753], ["H", "2a", 0.4779, 0.6277, 0.6448], ["N", "2a", 0.0552, 0.0357, 0.192], ["N", "2a", 0.0824, 0.6925, 0.6366], ["Cl", "2a", 0.4103, 0.4059, 0.8943]], "relaxed_in": "r²SCAN+rVV10", "starting_structure": "a measured one from the Crystallography Open Database"}, "ground_state": {"method": "r²SCAN+rVV10", "program": "dft", "energy_above_hull_meV_per_atom": 263, "magnetic_order": "none"}, "notes_on_the_results": {"notes": ["Without the coupling, neither edge is a threefold level that lies clear of the other bands, so no split-off energy is given.", "Spins at the valence edge: the band's two branches lie within 1 meV of each other. The edge is a valley away from the k-points at which time reversal makes them meet, so it has no linear coefficient.", "Spins at the conduction edge: the band's two branches lie within 1 meV of each other. Near Γ they have no splitting that is linear in k, or one with a coefficient under 0.05 eV Å.", "The remaining notes are on the crystal's structure and ground state.", "Its volume ends 6% smaller than in the measured structure from which it began. The calculation leaves out thermal and zero-point expansion."]}, "run_times": {"this_property": ["r²SCAN single point, 2 runs (52 atoms): 8 s (18 k-points) and 17 s (72 k-points) on 16 vCPUs (AMD EPYC).", "r²SCAN single point with band energies, 3 runs (52 atoms, 18 k-points): from 11 s (bands at 15 k-points) to 24 s (bands at 55 k-points) on 16 vCPUs (AMD EPYC), summing to 57 s.", "r²SCAN+SOC single point with band energies (52 atoms, 18 k-points, with a search for the band edges over many further k-points): 1.7 min on 16 vCPUs (AMD EPYC).", "Together these used 49 vCPU-minutes."]}}